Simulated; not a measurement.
{"step": "HCOOH* → CHOH* + O*", "covered_by": "(Cp)*, 3 in the cell, or 1.9 a nm²", "abbreviations": {"Cp": "cyclopentadienyl, C5H5"}, "face": "Ir(111)", "about": "Part of a network of reactions for the thermal atomic layer deposition of Ir on itself. The slab was cut from the crystal at rev-vdW-DF2's lattice (a = 3.859 Å), and is 11.1 Å thick, with its lowest 67% of atoms held. In rev-vdW-DF2's tests of this slab with Cl, CO and an adatom, a finer k-mesh than the energies' moved an energy of adsorption by up to 0.02 eV (1.0%), a wider cell (where the site was the same) by 0.05 eV (2.3%), and more held layers by 0.06 eV (2.9%), where the percentages are of those energies' mean size.", "method": "Plane-wave PAW DFT in our DFT code. rev-vdW-DF2 made the structures and vibrations, from starts that learned potentials proposed, and r²SCAN+rVV10, optB88-vdW and RPBE are single points on those structures. optB88-vdW is close kin to rev-vdW-DF2, so their agreement shows little. RPBE has no dispersion, so it binds large fragments too weakly, to the slab and to each other. A star marks what is adsorbed. Energies are electronic, with no zero-point energy unless they say so. PET-MAD ran with D3 dispersion. The slab is Ir150, with its lowest 100 atoms held, in a cell of 1.61 nm² by 27.5 Å, with a dipole correction. Its k-mesh is 2×2 shifted for structures and 3×3 shifted for energies, which are extrapolated from a Gaussian smearing of 0.2 eV. Each energy had a search for lower electronic states. rev-vdW-DF2's also tested for a magnet, and the other methods have spin only where it found one. In a bond or a structure the slab's atoms are marked (s) and the layer's (l), and z is from the slab's highest atom under the layer alone. Atoms count as bonded within 1.22 times the sum of their covalent radii plus 0.1 Å, and hollows of different stacking aren't told apart. Wavenumbers are with the slab held still, so by the reduced mass the stretch of a bond to one of its atoms is too low, by up to about half where that atom is much the lighter. The layer is held still too, so the stretch of a heavy atom's bond to one of its light atoms can be several times too low. The layer's copies are spectators, and whatever the equation names is added to them. Every structure has that same count, which stay whole on the slab but are arranged anew, and its energy is taken against the layer alone, as its own search arranged it, which needn't be the lowest way. What is added can squeeze the spectators into the rest of a small cell, which can cost more than on a wide face at this coverage. Only a metal atom that is added, bare or in a complex, may bond to spectators, and not if one of its ligands is their like. Any other bond to one counts as another species, and so as another step. Whether such a layer would form, or last at a process's temperature, isn't tested here. Each reactant and product is at its lowest found, in a cell of its own with the whole layer.", "the_layer_alone_in_rev-vdW-DF2": {"copies_by_their_bonds": {"C to 1 Ir (×5)": 3}}, "search": "The learned potential PET-MAD began 18 scans and 40 guesses with the bonds half made, tried tops in 64 further arrangements of the spectators, and refined the lowest. DFT tried 3 of its lowest paths, and a lower one may exist. Moves between sites, of the spectators too, are taken to be faster than the step.", "known_errors": ["Against 15 barriers of small molecules on Ru, Rh, Ir and NiAl, derived from measurements (three are those of functionals that match molecular beams, one of them RPBE), the mean absolute error was 0.41 eV (46% of the mean size) in rev-vdW-DF2, 0.50 (55%) in r²SCAN+rVV10, 0.35 (39%) in optB88-vdW and 0.16 (18%) in RPBE. On average rev-vdW-DF2 put the 7 from the gas 0.56 eV (77%) too low, the 5 splittings on the surface 0.29 eV (31%) too low and the 3 recombinations 0.28 eV (22%) too high. In rev-vdW-DF2, 29 differences between them of over 0.2 eV (0.87 on average) were 58% off, and 86% had the right sign. So rev-vdW-DF2 missed our pass mark (0.2 eV and 25%, with differences under 50% off and 85% right in sign). RPBE met it. Trends between faces are barely tested. No measured case had a halogen, a precursor or a large ligand, or was on Mo or a silicide.", "That check is of clean faces. Among spectators only two values were checked, water's binding among O on Ru and CO's barrier to burning among O on Rh (with 0.44 of a layer, against the measured 0.5), and the mean absolute error was 0.18 eV (20% of the mean size) in rev-vdW-DF2, 0.33 (37%) in r²SCAN+rVV10, 0.18 (21%) in optB88-vdW and 0.27 (30%) in RPBE. These are too few for a pass.", "A lower arrangement may exist. A fragment that is no step's reactant has seldom had such a start.", "Of 161 random states and tops on covered faces, a search twice as long from another seed found one lower by over 0.1 eV for 29 (18%), by 1.12 eV at most, and only a higher one for 25. It found one for 1 of the 2 that had none.", "In 14 random cases with no spin in the narrower cells, VASP's r²SCAN+rVV10 gave the saddles' heights over their two ends within 0.008 eV of this program's on average (1.0% of their mean size), and 0.04 eV at worst."], "outcome": "The top is a saddle that was converged on DFT's forces, with a negative curvature along its mode. DFT relaxations from its two sides gave the structures before and after it. Those could stop at 0.05 eV/Å, so either may be a shelf and no true minimum.", "top_above_the_reactants_eV": {"covered": {"rev-vdW-DF2": 0.77, "r²SCAN+rVV10": 0.79, "optB88-vdW": 0.78, "RPBE": 0.99, "range": "0.22 eV, 26% of their mean size (0.02 eV without RPBE)"}, "clean": {"rev-vdW-DF2": 0.9, "r²SCAN+rVV10": 0.94, "optB88-vdW": 0.92, "RPBE": 1.16}}, "top_above_the_free_molecule_eV": {"covered": {"rev-vdW-DF2": 0.17, "r²SCAN+rVV10": -0.03, "optB88-vdW": 0.15, "RPBE": 1.28, "range": "1.31 eV, 321% of their mean size (0.20 eV without RPBE)", "signs": "too near zero to tell"}, "clean": {"rev-vdW-DF2": 0.16, "r²SCAN+rVV10": -0.02, "optB88-vdW": 0.17, "RPBE": 1.1}}, "top_above_the_products_eV": {"covered": {"rev-vdW-DF2": 0.61, "r²SCAN+rVV10": 0.69, "optB88-vdW": 0.6, "RPBE": 0.58, "range": "0.11 eV, 18% of their mean size (0.09 eV without RPBE)"}, "clean": {"rev-vdW-DF2": 0.76, "r²SCAN+rVV10": 0.84, "optB88-vdW": 0.76, "RPBE": 0.84}}, "reaction_energy_eV": {"covered": {"rev-vdW-DF2": 0.16, "r²SCAN+rVV10": 0.1, "optB88-vdW": 0.18, "RPBE": 0.41, "range": "0.31 eV, 146% of their mean size (0.08 eV without RPBE)", "signs": "agree"}, "clean": {"rev-vdW-DF2": 0.15, "r²SCAN+rVV10": 0.1, "optB88-vdW": 0.16, "RPBE": 0.32}}, "rise_of_the_top_from_the_clean_face_eV": {"rev-vdW-DF2": 0.01, "r²SCAN+rVV10": -0.01, "optB88-vdW": -0.02, "RPBE": 0.18, "range": "0.20 eV, of values near zero (0.03 eV without RPBE)", "signs": "too near zero to tell"}, "rates": {"about": "By transition-state theory, at kT/h over the highest in free energy of the top and the two sides, with no tunnelling, diffusion or count of equivalent paths. Where two fragments meet, a constant is per site, and is to be multiplied by both coverages. The adsorbate's atoms vibrate harmonically on a rigid slab, with imaginary modes and those under 50 cm⁻¹ raised to that, which understates the entropy of what is loosely bound. They leave out the layer's own vibrations and the entropy of its arrangements.", "°C": [200, 300, 400], "forward": {"rev-vdW-DF2_zero_point_change_to_the_top_eV": -0.03, "rev-vdW-DF2_prefactor_over_the_top_at_300_°C_per_s": "5.5e+11", "log10_rate_constant_per_s": {"rev-vdW-DF2": [3.8, 5.2, 6.2], "r²SCAN+rVV10": [3.6, 5.0, 6.1], "optB88-vdW": [3.7, 5.1, 6.1], "RPBE": [1.4, 3.3, 4.5], "range": [2.4, 1.9, 1.7], "range_without_RPBE": [0.2, 0.2, 0.1]}}, "backward": {"rev-vdW-DF2_zero_point_change_to_the_top_eV": -0.01, "rev-vdW-DF2_prefactor_over_the_top_at_300_°C_per_s": "1.6e+12", "log10_rate_constant_per_s": {"rev-vdW-DF2": [5.7, 6.9, 7.7], "r²SCAN+rVV10": [4.9, 6.2, 7.1], "optB88-vdW": [5.8, 7.0, 7.8], "RPBE": [6.1, 7.2, 7.9], "range": [1.2, 1.0, 0.8], "range_without_RPBE": [0.9, 0.8, 0.7]}}, "from_the_gas": {"about": "Of an ideal gas that is trapped at every collision, and then either leaves or takes this step, on 15 sites a nm². It assumes a free way to where the path begins, which may be a ready hole in the layer, so the real chance may be orders of magnitude lower.", "collisions_per_site_and_s_at_10_Pa": [12000.0, 11000.0, 10000.0], "log10_chance_per_collision_if_the_way_in_is_free": {"rev-vdW-DF2": [-6.6, -6.2, -5.9], "r²SCAN+rVV10": [-4.5, -4.4, -4.4], "optB88-vdW": [-6.4, -6.0, -5.8], "RPBE": [-18.4, -16.0, -14.2], "range": [13.9, 11.6, 9.8], "range_without_RPBE": [2.1, 1.8, 1.5]}}}, "in_rev-vdW-DF2": {"apart": {"HCOOH*": "O to 1 Ir", "CHOH*": "C to 1 Ir", "O*": "O to 3 Ir"}, "along_the_path": {"before": {"eV_against_the_top_on_the_structures_mesh": -0.48, "parting_O1–C2_Å": 1.43, "bonded": "O to 2 Ir; C to 1 Ir"}, "top": {"eV_against_the_top_on_the_structures_mesh": 0.0, "parting_O1–C2_Å": 2.05, "bonded": "O to 2 Ir; C to 1 Ir"}, "after": {"eV_against_the_top_on_the_structures_mesh": -0.64, "parting_O1–C2_Å": 3.25, "bonded": "O to 3 Ir; C to 1 Ir"}}, "at_the_top": {"bonds_to_the_slab_Å": {"O1–Ir(s)": [2.06, 2.07], "C2–Ir(s)": [1.98]}, "own_bonds_Å": {"C2–H3": 1.1, "C2–O4": 1.32, "O4–H5": 1.0}, "bader_charge_e": -0.64, "bader_charges_e": {"O1": -0.78, "C2": 0.63, "H3": 0.06, "O4": -1.09, "H5": 0.54}, "work_function_eV": {"the_layer_alone": 4.04, "with_it": 4.14}, "wavenumbers_cm-1": "338i 111 143 255 310 367 474 582 629 927 1168 1228 1364 3011 3137", "to_the_nearest_spectators_Å": ["H3–H(l) 2.43", "O1–H(l) 2.71", "O1–C(l) 3.99"], "structure_Å": "O1 0.00 0.00 1.43; C2 0.03 2.01 1.87; H3 -0.89 1.86 2.45; O4 1.06 2.16 2.68; H5 1.86 2.36 2.11; Ir(s) -1.33 0.10 -0.16; Ir(s) 1.35 0.11 -0.14; Ir(s) 0.00 2.50 -0.05; H(l) -3.03 0.72 2.48; H(l) 1.30 -2.18 2.37; C(l) -2.75 -2.85 1.91"}}, "notes": ["Some of the clean face's values are from a cell of another width.", "In RPBE the reactant lies above the free molecule at this structure, so barriers and rates from that state mean little there."], "doubts": ["The barrier to getting through the layer from the gas has no estimate here, and may be what limits this step."], "run_times": ["a search for a fragment's layers with the learned potential PET-MAD (230 atoms): 4,885 s on 16 vCPUs (AMD EPYC).", "anneals by molecular dynamics, and relaxations with a learned potential, and not DFT (180 atoms): 146 s on one shared H100.", "relaxations with a learned potential, and not DFT (180 atoms): 1 s on one shared H100.", "rev-vdW-DF2 relaxation of a slab in our DFT code, 4 runs (180 atoms): 257 to 403 s each on 16 vCPUs (AMD EPYC, Intel Xeon).", "a run of our DFT code that needed more memory, 3 runs (180 to 185 atoms): 338 to 474 s each on 16 vCPUs (AMD EPYC, Intel Xeon).", "rev-vdW-DF2 single point on a slab in our DFT code, with a search for lower electronic states, 3 runs (180 to 185 atoms): 884 to 988 s each on 32 vCPUs (AMD EPYC, Intel Xeon).", "a search for a fragment's poses with the learned potential PET-MAD (155 atoms): 1,364 s on 16 vCPUs (AMD EPYC).", "a search for a step's saddles with the learned potential PET-MAD, 2 runs (155 to 185 atoms): 1,878 to 4,123 s each on 16 vCPUs (Intel Xeon).", "a search for a fragment's poses among spectators with the learned potential PET-MAD (185 atoms): 731 s on 16 vCPUs (AMD EPYC).", "rev-vdW-DF2 search for a saddle and its ends in our DFT code, with the learned potential PET-MAD choosing the steps (185 atoms): 3,034 s on 16 vCPUs (Intel Xeon).", "r²SCAN+rVV10 single point on a slab in our DFT code, with a search for lower electronic states, 2 runs (180 to 185 atoms): 1,218 to 1,360 s each on 16 vCPUs (Intel Xeon).", "optB88-vdW single point on a slab in our DFT code, with a search for lower electronic states, 2 runs (180 to 185 atoms): 403 to 444 s each on 16 vCPUs (Intel Xeon).", "RPBE single point on a slab in our DFT code, with a search for lower electronic states, 2 runs (180 to 185 atoms): 209 to 559 s each on 16 vCPUs (AMD EPYC, Intel Xeon).", "rev-vdW-DF2 single point on a slab in our DFT code, with a search for lower electronic states (180 atoms): 213 s on 16 vCPUs (Intel Xeon).", "rev-vdW-DF2 force constants of an adsorbate by finite differences in our DFT code (185 atoms): 1,529 s on 16 vCPUs (AMD EPYC)."]}